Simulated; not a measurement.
{"formula": "InGaSnO5", "space_group": "P2/m", "property": "band gap under pressure", "method": {"name": "r²SCAN, from cells of slightly less and more volume with the shape and atoms relaxed, at 0 K", "program": "dft", "known_error": "In our tests of r²SCAN on nine mostly stiff crystals without moments, the gap's dE/d ln V was on average 1.0 eV from the measured one and its dE/dP 7 meV per GPa, though a soft crystal's error per GPa can be many times that."}, "notes": ["The slopes leave out spin–orbit coupling, which can change them.", "The remaining notes are on the crystal's structure and ground state.", "The gap of an oxide of Zn, Cd, In or tetravalent Sn in r²SCAN is often half the real one."], "values": {"gap_slope_with_pressure_meV_per_GPa": 51.0, "gap_slope_with_log_volume_eV": -7.7, "least_direct_gap_slope_with_log_volume_eV": -7.7, "hydrostatic_bulk_modulus_GPa": 151}, "structure": {"cell": {"a": 10.911, "b": 3.216, "c": 11.845, "beta": 99.16}, "sites": [["In", "2m", 0.3819, 0, 0.3299], ["In", "2n", 0.3031, 0.5, 0.0766], ["Ga", "2m", 0.4008, 0, 0.8483], ["Ga", "2n", 0.0853, 0.5, 0.2645], ["Sn", "1a", 0, 0, 0], ["Sn", "1c", 0, 0, 0.5], ["Sn", "2n", 0.3095, 0.5, 0.5926], ["O", "2m", 0.0482, 0, 0.334], ["O", "2m", 0.1852, 0, 0.0271], ["O", "2m", 0.3012, 0, 0.706], ["O", "2m", 0.3091, 0, 0.4845], ["O", "2m", 0.4273, 0, 0.1503], ["O", "2n", 0.0035, 0.5, 0.1156], ["O", "2n", 0.1156, 0.5, 0.548], ["O", "2n", 0.2538, 0.5, 0.2567], ["O", "2n", 0.3721, 0.5, 0.9164], ["O", "2n", 0.4953, 0.5, 0.636]], "relaxed_in": "r²SCAN", "starting_structure": "a calculated one from the Materials Project"}, "ground_state": {"method": "r²SCAN", "program": "dft", "energy_above_hull_meV_per_atom": 15, "band_gap_eV": 2.21, "band_gap_with_spin_orbit_eV": 2.21, "magnetic_order": "none"}, "notes_on_the_results": {"notes": ["With 2% less and more volume (steps of 0.02 in ln V), and the shape and atoms relaxed, the pressure changes by +3.15 and −2.90 GPa, which is a bulk modulus of 151 GPa. Each 1% of volume changes a by 0.48%, b by 0.16% and c by 0.41%, and the angles too.", "The r²SCAN gap changes by +156 meV when squeezed and by −153 meV when stretched, so dE/d ln V is −7.70 eV and dE/dP is 51.0 meV per GPa.", "The gap stays direct, so the least direct gap has nearly the same slope."]}, "run_times": {"this_property": ["r²SCAN relaxation in a fixed cell, 7 runs (32 atoms, 108 k-points): from 38 s (3 steps) to 52 s (4 steps) on 16 vCPUs (AMD EPYC), summing to 5.2 min.", "r²SCAN single point with band energies, 3 runs (32 atoms, 24 k-points, bands at 44 k-points): 14 to 19 s each on 16 vCPUs (AMD EPYC), summing to 49 s.", "Together these used 97 vCPU-minutes."]}}